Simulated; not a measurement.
{"formula": "Y2CdGe2", "space_group": "P4/mbm", "property": "thermal expansion", "method": {"name": "the quasi-harmonic approximation to first order (Grüneisen's relation), by finite displacements in r²SCAN", "program": "The DFT code for the forces and stresses, with our own scripts for the phonons and their sums", "known_error": "In our test of r²SCAN on 24 metals, mostly elements, the mean coefficient near 300 K was typically 10% from the measured one, and nine in ten were within 27%, while along an axis r²SCAN and PBEsol differed by up to 7 × 10⁻⁶/K in seven metals, and by 17 in a layered one."}, "notes": ["The phonons are frozen waves at 2 special wavevectors, in supercells of up to 20 atoms, with the crystal pulled and pushed by up to 0.8%.", "The modes and the stiffness are kept as at 0 K, so above 300 K a real crystal's coefficient usually rises further than these do.", "The full quasi-harmonic approximation, which lets the crystal soften as it swells, is no surer than the first order. Here the full approximation takes each frequency as a straight line in the strain. In our test on seven cubic crystals, a fifth to a third of its rise over the first-order value came from that simplification.", "In our test, a finer set of wavevectors typically moved the Grüneisen parameter of a group of modes by under 0.1, but by up to 0.4, and its mean frequency by up to 6%.", "The listed modes are at the volume of 0 K, and their Grüneisen parameters are for pressure from all sides. A single mode's is less sure than a group's, above all at a low frequency.", "In a metal the axes are much less sure than their mean.", "Left out are defects, melting and other changes of phase, and any anharmonicity beyond the modes' shift with strain.", "A mean coefficient is over the directions, and at one temperature unless a range is named. The bulk moduli are Reuss's bound. Those at 0 and 300 K are the static lattice's at those temperatures' volumes, so they have only the softening that comes from swelling. The modes are grouped by frequency, and their Grüneisen parameters are weighted by heat capacity. Those, the thermal pressures and any compliances are at the volume of 0 K with zero-point motion, and the mean coefficient is the thermal pressure over three times the modulus there."], "caution": "Some of these results are doubtful; see the notes after them.", "structure": {"cell": {"a": 7.296, "c": 4.198}, "sites": [["Y", "4g", 0.1789, 0.6789, 0], ["Cd", "2b", 0, 0, 0.5], ["Ge", "4h", 0.379, 0.879, 0.5]], "relaxed_in": "r²SCAN", "starting_structure": "a calculated one from the Materials Project"}, "values": {"mean_linear_expansion_at_300_K_1e-6_per_K": 13.7, "expansion_by_axis_at_300_K_1e-6_per_K": {"a": 16.9, "b": 16.9, "c": 7.1}, "thermal_pressure_by_axis_at_300_K_MPa_per_K": {"a": 3.3, "b": 3.3, "c": 2.9}, "compliances_at_0_K_per_TPa": {"S11 + S12": 7.99, "S13": -3.36, "S33": 10.2}, "mean_linear_expansion_by_temperature_1e-6_per_K": {"100 K": 10.5, "200 K": 13.1, "300 K": 13.7, "400 K": 13.9, "500 K": 14.0, "700 K": 14.1, "1000 K": 14.1, "1300 K": null}, "mean_linear_expansion_from_300_to_1000_K_1e-6_per_K": 14.0, "fully_quasi_harmonic_expansion_at_300_K_1e-6_per_K": 14.8, "mean_gruneisen_parameter_at_300_K": 1.8, "mean_frequency_by_third_of_the_modes_cm-1": {"lowest": 83, "middle": 132, "highest": 191}, "gruneisen_parameter_by_third_of_the_modes": {"lowest": 2.0, "middle": 1.6, "highest": 1.8}, "part_of_mean_expansion_by_third_of_the_modes_1e-6_per_K": {"lowest": 5.2, "middle": 4.2, "highest": 4.3}, "thermal_pressure_at_300_K_MPa_per_K": 3.2, "zero_point_swelling_percent_of_volume": 0.4, "volume_at_300_K_Å3_per_atom": 22.65, "density_at_300_K_g_per_cm3": 6.39, "static_bulk_modulus_GPa": 80, "bulk_modulus_at_0_K_GPa": 79, "bulk_modulus_at_300_K_GPa": 76, "heat_capacity_at_constant_pressure_at_300_K_J_per_K_mol_atoms": 24.7, "specific_heat_at_300_K_J_per_g_K": 0.284, "electrons_part_of_heat_capacity_J_per_K_mol_atoms": 0.2, "calculated_wavevectors": [{"at": "X", "percent_of_zone": 50.0, "modes_as_cm-1_and_gruneisen_parameter": [[43, 4.2], [43, 4.2], [60, 1.4], [60, 1.4], [83, 1.9], [83, 1.9], [83, 2.2], [83, 2.2], [104, 1.5], [104, 1.5], [113, 1.8], [113, 1.8], [118, 1.6], [118, 1.6], [136, 1.8], [136, 1.8], [137, 1.7], [137, 1.7], [156, 1.9], [156, 1.9], [160, 1.9], [160, 1.9], [165, 1.9], [165, 1.9], [189, 1.62], [189, 1.62], [196, 1.83], [196, 1.83], [237, 1.43], [237, 1.43]]}, {"at": "R", "percent_of_zone": 50.0, "modes_as_cm-1_and_gruneisen_parameter": [[61, 1.5], [61, 1.5], [82, 2.1], [82, 2.1], [90, 2.0], [90, 2.0], [111, 1.6], [111, 1.6], [115, 1.4], [115, 1.4], [119, 1.5], [119, 1.5], [124, 1.2], [124, 1.2], [132, 1.5], [132, 1.5], [140, 2.1], [140, 2.1], [143, 1.7], [143, 1.7], [166, 2.0], [166, 2.0], [175, 1.95], [175, 1.95], [182, 1.53], [182, 1.53], [201, 1.82], [201, 1.82], [238, 1.54], [238, 1.54]]}]}, "ground_state": {"method": "r²SCAN", "program": "dft", "energy_above_hull_meV_per_atom": 0, "magnetic_order": "none"}, "notes_on_the_results": {"notes": ["The wavevectors were chosen by the learned potentials PET-OMAD and PET-MAD, which give 14.4 and 17.4 × 10⁻⁶/K for the mean coefficient at 300 K, on structures that the potentials relaxed and DFT didn't. In our tests such a set typically missed a denser one's mean coefficient by 1%, and one time in ten by 4%, and an axis by three times as much.", "By 1300 K its length along an axis has changed by over 1.7%, beyond which this first-order theory isn't trusted. At face value, and if the crystal stays solid, its mean coefficient is 14.2 × 10⁻⁶/K at 1300 K, which isn't counted as a result.", "No mode at these wavevectors has a negative Grüneisen parameter.", "In DFT the crystal has no imaginary mode at the wavevectors that were calculated for these numbers, near the volume that zero-point motion gives it. The electrons are smeared by 0.25 eV, which can hide an instability that comes from states near the Fermi level. The crystal is stable throughout the zone in the learned potentials PET-OMAD, PET-MAD and PET-OMat, on structures that the potentials relaxed and DFT didn't.", "A separate calculation of its harmonic spectrum, by frozen waves, found no imaginary mode at its own wavevectors."]}, "run_times": {"this_property": ["The learned potential PET-OMAD, relaxation, and quasi-harmonic phonons in supercells (10-atom unit cell): 53 s on 4 vCPUs (Intel Xeon).", "The learned potential PET-MAD, relaxation, and quasi-harmonic phonons in supercells (10-atom unit cell): 82 s on 4 vCPUs (Intel Xeon).", "The learned potential PET-OMat, relaxation, and quasi-harmonic phonons in supercells (10-atom unit cell): 51 s on 4 vCPUs (Intel Xeon).", "r²SCAN single point, 14 runs (10 atoms, 252 k-points): 15 to 36 s each on 4 vCPUs (Intel Xeon), summing to 6.8 min.", "r²SCAN single point, 36 runs (20 atoms, 64 k-points): 16 to 50 s each on 16 vCPUs, summing to 19 min.", "Together these used 5.7 vCPU-hours."]}}